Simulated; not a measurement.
{"film": "amorphous In–Ga oxide (In:Ga = 1:1)", "defect": "one added H", "series": "Added H atoms in amorphous In–Ga oxide (In:Ga = 1:1), from site to site", "method": "Plane-wave PAW DFT in our DFT code, at the one k-point (¼, ¼, ¼) and at the film's own fixed lattice. r²SCAN found the structures, with the middle of a smooth cutoff at 330 eV in the searches and then at 540 eV. HSE06, DD-PBE0 and HISS are single points at those structures, at 510 eV. DD-PBE0 has 1/ε∞ = 0.275 of exact exchange, by the film's calculated ε∞, and HISS is a double range-separated hybrid. An even number of electrons was relaxed without spin, and then tested for a lower magnetic state in r²SCAN, but in the hybrids only at saddles with a narrow gap. \"HSE06, relaxed\" is no single point, but has each structure converged again in HSE06. At each charge DFT relaxed starting structures about the site, and for a full shell that stayed there a learned potential proposed more. The lowest form at the site was taken, which needn't be the lowest in the cell. Where hops were searched, it then settled, step by step, into any lower minimum that it reaches with its electrons kept, either over less than 0.2 eV or, if that minimum is no hop away, by a way no higher than its lowest hop. Values are for the settled form unless they say otherwise. H was searched throughout one sphere, of radius 3.5 Å about an O, so its forms lie at different places. At +1 it's a hydroxyl. At −1 it was searched as H⁻ on metal, and separately as a hydroxyl beside two electrons that metals trap within 4.2 Å of the H, and a level takes the lower of those in each method unless it says otherwise. That second search mostly began by drawing two metals together as the O between them made way. It had no learned potential, hops or settling, so how fast its form arises is unknown, and charge 0 wasn't started from it. A formation energy has the Fermi level at the conduction edge, counts O from ½O₂ and H from ½H₂ at rest, and has Kumagai and Oba's correction for a charge's images. A level (q/q′) is the Fermi level at which those charges tie. Levels are counted from the same method's conduction edge in the perfect cell, with its atoms at rest, so a negative one is in the gap and a positive one in the band. That edge is at Γ, from a 2×2×2 mesh. Electrons that spread over more than a quarter of the atoms are the band's, and give no value. Atoms' shares and charges, lengths and harmonic wavenumbers are r²SCAN's. A free energy adds the ideal gas and three modes for each atom that comes or goes, and no other change in the film's vibrations or edges. To see whether the glass itself had relaxed, each full shell's form was undone, with any missing O put back in the best of up to 25 holes. A form one hop away wasn't, and may include such a gain. It's the end of one of the lowest few hops, and others may end lower. In, Ga and Zn count as bonded to O within 2.65, 2.35 and 2.5 Å, and to H within 2.45, 2.2 and 2.25. A bond to O is broken or made if it passes that by 0.15 Å on both sides. Coordinates are in Å from the O, the vacant site, the H or the middle of two H.", "film's_making": "The film is modelled by 8 cubic, periodic and stoichiometric cells of 180 atoms, with no surface and no hydrogen of their own. A learned potential cooled each from a melt, at 10 K/ps from 1,900 to 700 K, at no pressure. r²SCAN relaxed the cells to zero pressure, though a cube keeps a shear stress of about 1 GPa, and aged them: it put a vacancy (neutral, and +2) or a proton at each O, or a hydride beside each metal atom, relaxed, undid that and relaxed again, and kept any form that was over 0.04 eV lower with no O–O or metal–metal bond. A wider search can still find lower ones. A sputtered or ALD film isn't made so, and its structure may differ.", "known_errors": "At 34 sites r²SCAN's search was repeated with twice the effort and another seed. Of their 60 forms, 49 kept their energy within 0.05 eV. Seven came out lower, by up to 0.4 eV (about 30% of r²SCAN's gap), and four higher, by up to 0.75. Forms in five compositions were relaxed again in cells eight times as large, in r²SCAN at the lower cutoff and with no new search. Some bare vacancies then gave their electrons to the band, and fell by 0.4 to 1.5 eV (30% of r²SCAN's gap or more), so the small cell can hold forms that a film wouldn't. They were all three neutral ones whose filled level lay within 0.3 eV of the conduction edge, three of 13 from there to 0.7, and seven of nine at +1 within 0.6, but none of 13 deeper forms. With electrons kept at the defect, 39 levels moved by 0.05 eV (root mean square; 4% of that gap), and 81 formation energies by 0.06, but 20 others, in which more than five atoms move over 0.5 Å, by 0.18 (15%). At the same structures, 16 r²SCAN levels differed in VASP by 0.04 eV, and 40 formation energies by 0.07 (root mean squares; 3 and 5% of the gap). From each method's conduction edge, 29 levels lay on average 0.57 eV higher in r²SCAN than in the RPA with G₀W₀'s edge, and 0.40 higher in HSE06 (19 and 14% of G₀W₀'s gap). DD-PBE0's and HISS's differed from the RPA's by 2 and 5% of it (root mean squares), though their gaps are 17% wider. Those tests were made before the hydroxyl was searched at −1. With about twice the starts its energy stayed within 0.05 eV at 17 of 24 sites, fell at six, by up to 0.3 eV (about 25% of r²SCAN's gap), and rose at one, by 0.4. A site then also starts from the whole cell's other minima, which lowered about one in eight, by a median of 0.3 eV and up to 1.2. Others may be missed by as much. In cells eight times as large, 20 forms with two electrons trapped beside one H were relaxed again too. Five of the nine whose filled level lay over r²SCAN's conduction edge or within 0.3 eV of it gave them to the band, but none of 11 deeper ones. With their electrons kept, their levels moved by 0.05 eV (root mean square; 3% of r²SCAN's gap). With the hydroxyl, 13 r²SCAN levels differed in VASP by 0.02 eV (2% of the gap), and 11 lay on average 0.57 eV over the RPA's, HSE06's 0.36 over, DD-PBE0's 0.04 under and HISS's 0.06 over (19, 12, 1 and 2% of G₀W₀'s gap). The correction for images puts its whole charge at the H, which by a model of two point charges lowers its level by about 0.02 eV.", "lab_check": "We found no measured thermodynamic level or formation energy of this defect in an amorphous film, so those and their trends with composition are unchecked. r²SCAN and HSE06 make H a shallow donor in crystalline ZnO, In₂O₃ and β-Ga₂O₃, as H or muonium is observed to be, while DD-PBE0 and HISS put its (+1/−1) level 0.3 eV under β-Ga₂O₃'s conduction edge. In dense amorphous InGaZnO₄ each method makes the lowest H⁺ stabler than the lowest H⁻ up to the conduction edge, in all eight cells, and in HSE06 no neutral atom was stable at any of 58 sites, as measured carriers and muons imply. A hydroxyl beside two trapped electrons, which was searched after that check, is stabler than the cell's lowest H⁺ at the edge in one of them in DD-PBE0 and HISS, and in none in r²SCAN or HSE06. With no bar set, H⁻'s filled level there (at the 50 or so sites where it stood out from the valence band) was on average 27% shallower in HSE06 than a measured state that grows with H but may be OH's, and 3 to 6% deeper in HISS and DD-PBE0. Five of hydrogen's harmonic wavenumbers in crystalline ZnO and In₂O₃ were 5.3% from measured ones in r²SCAN (root mean square, with the stretches' anharmonicity taken out), which just misses our bar of 5%. HSE06's gap of amorphous InGaZnO₄ is 21% under measured ones, and DD-PBE0's and HISS's are 8 to 9% over.", "cell": {"atoms": "In36 Ga36 O108", "side_Å": 13.21, "film's_density_g/cm³": 6.02}, "site": "cell 2, site 170, an O that was chosen at random, apart from its cell's others", "cell's_gap_eV": {"r²SCAN": 1.57, "HSE06": 2.59, "DD-PBE0": 3.52, "HISS": 3.54, "HSE06, relaxed": 2.65}, "calculated_static_permittivity_in_the_correction": 12.9, "charges": [{"charge": "+1", "starting_structures": "60, of which 14 went to another place or bonding", "hydrogen_is": "a hydroxyl", "hydrogen": [{"nearest_O_Å": 0.985, "next_O_Å": 1.85, "between_those_O_Å": 2.83, "nearest_O's_metals": "In at 2.13 Å (6 O), In at 2.16 Å (5 O), Ga at 2.28 Å (6 O)", "Bader_charge_e": 0.63}], "from_the_chosen_site_Å": 2.67, "film's_change": {"furthest_move": "O by 1.01 Å", "move_over_0.5_Å": "2 O", "bonds_broken": "1 Ga–O", "bonds_made": "1 Ga–O"}, "atoms_within_3.5_Å_xyz": "H 0.00 0.00 0.00; O -0.63 0.19 0.73; O 1.34 -0.07 -1.28; In 0.20 1.88 1.74; O 0.25 2.55 -0.41; O 2.05 0.69 1.63; Ga 1.75 1.74 -1.33; In -2.67 0.82 0.45; O -1.09 -2.49 1.00; Ga -1.05 -1.19 2.50; Ga -1.85 -2.32 -0.66; Ga 2.83 -1.13 -0.85; O -2.96 -0.91 -0.68; O -0.70 -2.43 -2.10; O -0.05 0.45 3.40; O 0.87 -1.93 2.72; In 0.76 -1.31 -3.10", "H's_wavenumbers_cm⁻¹": [3333, 1010, 918], "formation_energy_eV": {"r²SCAN": -0.82, "HSE06": -0.58, "DD-PBE0": -0.18, "HISS": -0.16, "HSE06, relaxed": -0.52}, "of_which_the_images'_correction_in_r²SCAN_eV": 0.12}, {"charge": "0", "searched_without": "any start from the hydroxyl beside trapped electrons, which with one electron may be a form too, and the lowest", "starting_structures": "2, of which 1 trapped their charge elsewhere in the film and 1 gave electrons to the conduction band", "no_form": "r²SCAN found none here, and the hybrids weren't tried."}, {"charge": "−1", "searched_as": "H⁻ on metal", "starting_structures": "45, of which 10 went to another place or bonding and 9 gave electrons to the conduction band", "hydrogen_is": "H on metal", "hydrogen": [{"nearest_O_Å": 2.441, "its_metals": "Ga at 1.56 Å (3 O)", "Bader_charge_e": -0.42}], "from_the_chosen_site_Å": 2.91, "film's_change": {"furthest_move": "O by 1.25 Å", "move_over_0.5_Å": "2 O", "bonds_broken": "2 In–O and 1 Ga–O", "bonds_made": "2 In–O"}, "atoms_within_3.5_Å_xyz": "H 0.00 0.00 0.00; Ga -0.50 0.63 1.34; O -1.00 -2.16 0.53; Ga -2.04 -1.28 -0.70; Ga 0.74 -2.43 -0.21; O -0.70 2.44 0.93; O 0.94 -1.70 -1.89; O -1.68 -0.27 -2.16; O 2.04 1.79 0.54; In 0.20 0.10 -2.86; O -2.15 0.03 2.00; O 0.60 0.39 2.86; O 1.67 1.40 -2.23; O 2.11 -2.12 0.97; Ga 2.94 1.06 -0.86", "H's_wavenumbers_cm⁻¹": [1905, 823, 576], "highest_filled_Kohn–Sham_level_with_over_8%_on_H,_where_near_or_over_the_valence_edge_eV": {"HSE06": -2.65, "DD-PBE0": -3.58, "HISS": -3.58, "HSE06, relaxed": -2.72}, "formation_energy_eV": {"r²SCAN": 1.18, "HSE06": 1.19, "DD-PBE0": 0.81, "HISS": 1.02, "HSE06, relaxed": 1.06}, "of_which_the_images'_correction_in_r²SCAN_eV": 0.07, "to_add_for_a_free_energy_eV": {"for its H, against 0.05 bar of H₂": {"100 °C": 0.32}}}, {"charge": "−1", "searched_as": "a hydroxyl beside two trapped electrons", "starting_structures": "95, of which 41 gave electrons to the conduction band, 15 went to another place or bonding and 6 trapped their charge elsewhere in the film", "hydrogen_is": "a hydroxyl", "hydrogen": [{"nearest_O_Å": 0.979, "next_O_Å": 1.8, "between_those_O_Å": 2.63, "nearest_O's_metals": "In at 2.17 Å (6 O), In at 2.29 Å (7 O), In at 2.31 Å (5 O)", "Bader_charge_e": 0.59}], "trapped_electrons": {"of_the_highest_filled_level": "In with 4 O has 21% (and gains 0.61 e), In with 5 O has 18% (and gains 0.51 e)", "closest_of_those_metals": "In–In at 3.04 Å, against 3.64 in the perfect film"}, "from_the_chosen_site_Å": 2.63, "film's_change": {"furthest_move": "O by 3.07 Å", "move_over_0.5_Å": "8 O, 3 In and 1 Ga", "bonds_broken": "6 In–O and 2 Ga–O", "bonds_made": "5 In–O and 1 Ga–O"}, "atoms_within_3.5_Å_xyz": "H 0.00 0.00 0.00; O 0.68 0.27 -0.65; O -0.38 0.21 1.75; O -2.08 0.89 -0.71; In 1.54 1.56 1.03; Ga -1.70 1.46 1.08; In 0.85 -1.57 -1.79; O -0.24 2.59 0.30; O -1.11 -2.07 -1.27; In -0.56 1.66 -2.02; Ga -0.16 -1.37 2.64; O 2.55 -0.25 1.59; O -0.20 -0.18 -3.17; Ga -1.42 -2.90 0.31; In -2.95 -0.89 -1.10; O -0.02 -2.90 1.53; O 2.91 -0.91 -1.46; O -2.80 -1.83 0.89", "H's_wavenumbers_cm⁻¹": [3437, 1074, 722], "trapped_electrons'_Kohn–Sham_level_eV": {"r²SCAN": -0.61, "HSE06": -1.2, "DD-PBE0": -2.04, "HISS": -1.75, "HSE06, relaxed": -1.26}, "formation_energy_eV": {"r²SCAN": 1.31, "HSE06": 1.02, "DD-PBE0": 0.61, "HISS": 0.65, "HSE06, relaxed": 0.96}, "of_which_the_images'_correction_in_r²SCAN_eV": 0.12, "relaxed_at_+1,_in_r²SCAN_at_the_lower_cutoff": {"over_the_form_given_at_+1_eV": 1.29, "film's_furthest_atom_from_its_first_place_Å": 3.03}}], "level_(+1/−1)_from_the_conduction_edge_eV": {"r²SCAN": 1.0, "HSE06": 0.8, "DD-PBE0": 0.39, "HISS": 0.4, "HSE06, relaxed": 0.74}, "that_level_with_each_form_at_−1_eV": {"searched as H⁻ on metal": {"r²SCAN": 1.0, "HSE06": 0.89, "DD-PBE0": 0.49, "HISS": 0.59, "HSE06, relaxed": 0.79}, "searched as a hydroxyl beside two trapped electrons": {"r²SCAN": 1.07, "HSE06": 0.8, "DD-PBE0": 0.39, "HISS": 0.4, "HSE06, relaxed": 0.74}}, "stable_charge_at_the_conduction_edge,_before_any_hop": {"r²SCAN": "+1", "HSE06": "+1", "DD-PBE0": "+1", "HISS": "+1", "HSE06, relaxed": "+1"}, "those_methods_agree_on_it": true, "notes": ["In the second form at −1, the film doesn't go back once the defect is undone, but in r²SCAN stays 1.03 eV over where it began."], "note_on_the_runs": "A run of rough relaxations has up to four, with the time of all and the steps of the longest.", "run_times": ["rough r²SCAN relaxations of a search, in our DFT code, 34 runs (180 to 181 atoms): 43 to 855 s each on 8 vCPUs (AMD EPYC, Intel Xeon).", "relaxations with a learned potential, and not DFT, 2 runs (181 atoms): 8 to 9 s each on one shared H100.", "r²SCAN relaxation and single point, in our DFT code, 5 runs (180 to 181 atoms): 180 to 340 s each on 8 vCPUs (AMD EPYC, Intel Xeon).", "single points in HSE06, DD-PBE0, HISS, with the search for lower states, in our DFT code, 3 runs (180 to 181 atoms): 38 to 56 s each on one H200.", "HSE06 relaxation and single point, in our DFT code, 3 runs (180 to 181 atoms): 21 to 29 s each on one H200.", "r²SCAN force constants by finite differences, in our DFT code, 3 runs (181 atoms): 312 to 742 s each on 8 vCPUs (AMD EPYC).", "the molecule H₂ in each method, in our DFT code (2 atoms): 149 s on 8 vCPUs (AMD EPYC).", "rough r²SCAN relaxations of a search, in our DFT code, 26 runs (180 to 181 atoms): 244 to 2,728 s each on 4 vCPUs (AMD EPYC, Intel Xeon).", "single points in HSE06, DD-PBE0, HISS, with the search for lower states, in our DFT code (181 atoms): 2,626 s on 16 vCPUs (Intel Xeon).", "HSE06 relaxation and single point, in our DFT code (181 atoms): 599 s on 16 vCPUs (Intel Xeon).", "single points in r²SCAN, HSE06, DD-PBE0, HISS, with the search for lower states, in our DFT code (180 atoms): 158 s on one H200.", "single points in HSE06, with the search for lower states, in our DFT code (180 atoms): 37 s on one H200."]}